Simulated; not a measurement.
{"formula": "Ba2CuO2Cl", "space_group": "R-3m", "property": "lattice thermal conductivity", "of": {"temperature_K": 600}, "method": {"name": "the phonons' Boltzmann equation with three-phonon, four-phonon and isotope scattering, and wave-like tunnelling between branches, on forces from r²SCAN", "program": "The DFT code, phono3py 4.13 and FourPhonon 1.3, with our own scripts for the force constants", "known_error": "In our tests near 300 K, some in PBEsol, crystals that were too anharmonic for this method or had imaginary modes came out at 0.3 to 4 times the measured value."}, "notes": ["Wavevectors q are in the reciprocal axes of the conventional cell.", "The remaining notes are on the crystal's structure and ground state.", "r²SCAN puts Cu's and Ag's filled d levels too high, so such a compound's gap is typically 0.8 to 1.5 eV too narrow, and can close."], "caution": "Some of these results are doubtful; see the notes after them.", "values": {"conductivity_W_per_m_K": null}, "structure": {"cell": {"a": 4.282, "c": 28.382}, "sites": [["Ba", "6c", 0, 0, 0.2456], ["Cu", "3a", 0, 0, 0], ["O", "6c", 0, 0, 0.063], ["Cl", "3b", 0, 0, 0.5]], "relaxed_in": "r²SCAN", "starting_structure": "a measured one from the Crystallography Open Database"}, "ground_state": {"method": "r²SCAN", "program": "dft", "energy_above_hull_meV_per_atom": 0, "magnetic_order": "none"}, "notes_on_the_results": {"notes": ["The conductivity isn't settled, since in displacements as large as thermal motion's at 600 K the cubic forces are 30.6% of the harmonic ones, and we trust force constants of the lattice at rest only up to 30%. Its phonons' widths are on average 6.5% of their frequencies. The fitted force constants give no imaginary phonon.", "The solution itself came to 1.71 W/(m K), as a mean over directions. That and the figures below may be far off, and count as no values. In our tests, crystals that were too anharmonic mostly came out at 0.4 to 0.9 times their measured conductivities, but CuI at 4 times. The force constants were fitted to the forces in 124 randomly displaced supercells, with Born charges found by perturbation theory with r²SCAN.", "By direction, the solution came to 1.82 W/(m K) in the plane of a and b, and 1.47 along c.", "The heat capacity is 1.60 MJ/(m³ K). In displacements as large as classical thermal motion's, the cubic forces are 31% of the harmonic ones. The strongest bonds set that figure, which says little of a loosely held atom. Over all the modes, most of which carry little heat, the phonons' widths are on average 6.5% of their frequencies. Four-phonon collisions make 20% of the scattering of those that carry the heat.", "Half of the heat is carried by phonons below 50 cm⁻¹, and nine tenths below 99, in a spectrum that reaches 683 and whose widest gap runs from 369 to 579. Half is carried by free paths of over 7.3 nm, in modes that hold 3.6% of the heat capacity. Half is carried by phonons that are faster than 1.8 km/s, and half by those that live longer than 4.0 ps. These medians follow whichever modes still carry the heat, so more scattering can raise them.", "By frequency, in steps of 20 cm⁻¹ from zero, the shares of the heat are 15, 21, 26, 20, 9, 2, 1 and 1%, with 5% above 160. By branch, counted from the lowest at each wavevector, the first 6 carry 23, 20, 22, 15, 11 and 3%, and the other 12 together 8%.", "These are the 8 modes with the largest shares of the heat on this mesh of 2,025 wavevectors, each with its number of equivalent wavevectors, its frequency, speed and lifetime, and their joint share: branch 2 at q = (1/15, 0, 1/3), ×6, 14 cm⁻¹, 2.0 km/s, 78 ps, 2.8%; branch 3 at q = (1/15, 0, 0), ×6, 24 cm⁻¹, 4.0 km/s, 15 ps, 2.7%; branch 1 at q = (1/15, 0, 1/3), ×6, 11 cm⁻¹, 1.6 km/s, 100 ps, 2.4%; branch 3 at q = (0, 1/15, 1/3), ×6, 26 cm⁻¹, 3.6 km/s, 18 ps, 2.0%; branch 3 at q = (0, 0, 1/3), ×2, 15 cm⁻¹, 3.9 km/s, 39 ps, 1.4%; branch 1 at q = (0, 1/15, 2/3), ×6, 20 cm⁻¹, 2.1 km/s, 44 ps, 1.3%; branch 2 at q = (1/15, 0, 0), ×6, 12 cm⁻¹, 2.0 km/s, 28 ps, 1.2%; branch 1 at q = (1/15, 1/15, 1/3), ×12, 19 cm⁻¹, 1.9 km/s, 24 ps, 1.2%. The modes nearest Γ also stand for the longer waves that the mesh misses, so their shares, and those of the lowest frequencies, depend on the mesh. The four-phonon rates are sampled at random, so the lifetime and share of a mode that is scattered mostly that way can be far off.", "It would be 26% higher without four-phonon scattering, the same with one isotope of each element, and 2% lower by relaxation times, which treat every collision as resisting the flow. Tunnelling between modes gives 10% of it, or 0.17 W/(m K), which is left out of the shares of the heat above. Our own correction for the longest sound waves, which phono3py's mesh samples poorly, gives 6% of the conductivity. In grains of 100 nm, whose walls scatter every phonon, it is 1.46 W/(m K), or 85% as much. Of the heat in those grains, tunnelling aside, half is carried below 55 cm⁻¹ and nine tenths below 108, and the lowest three branches carry 59%. With the bulk crystal's tunnelling, the conductivity within such a grain is 1.58 W/(m K) along a, 1.58 along b and 1.21 along c. Tunnelling isn't calculated again for the mean values without four-phonon scattering, with one isotope of each element and in grains, but is held at 0.17 W/(m K).", "By the fitted force constants, the lowest optical mode at Γ is 46 cm⁻¹, moving the atoms mostly perpendicular to c, with 90% of its kinetic energy on Ba; and the lowest mode of the waves that double the cell, at q = (0, 0, 3/2), is 28 cm⁻¹, moving the atoms mostly perpendicular to c, with 80% of its kinetic energy on Ba and 11% on Cl. Under 40 cm⁻¹ the fit can be off by tens of cm⁻¹, and can hide a weak instability.", "At 600 K its phonons are strongly damped. Heat then also shifts their frequencies, which is left out, and can change the value by a third or more.", "A separate calculation of its harmonic spectrum, by frozen waves, found no imaginary mode at its own wavevectors."]}, "run_times": {"this_property": ["Drawing of randomly displaced supercells: 1 s on 4 vCPUs (AMD EPYC).", "r²SCAN single point, 128 runs: from 10 s (18 atoms, 2×2×2 k-mesh) to 27 s (30 atoms, 2×2×2 k-mesh) on 4 vCPUs (AMD EPYC), summing to 37 min.", "r²SCAN DFPT permittivity and Born charges with their ground state (6 atoms, 100 k-points, further k-points of its own for the field's response): 25 s on 4 vCPUs (AMD EPYC).", "phono3py and FourPhonon, phonon Boltzmann transport with three-phonon scattering and randomly sampled four-phonon processes, after a fit of force constants to given forces (6 atoms, 2,025 three-phonon q-points): 2.4 min on 16 vCPUs (Intel Xeon).", "Together these used 3.1 vCPU-hours."]}}